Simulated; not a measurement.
{"formula": "AgCd2GaS4", "space_group": "Pmn2_1", "property": "barrier to an ion's migration", "of": {"ion": "Ag", "charge": 1, "mechanism": "vacancy", "path": "the easiest that leads in all three directions"}, "method": {"name": "r²SCAN in a supercell, on paths from nudged elastic bands in the learned potential PET-MAD", "program": "The DFT code, with UPET 0.3.1 and ASE 3.30 for the paths"}, "notes": ["The barrier is the least energy, above the lowest form of one isolated vacancy, at which the hops that were found join into one network in three directions. The energy to make the vacancy, its binding to other defects, and zero-point motion are left out.", "The supercell has 64 atoms and repeats every 12.6 Å, with the crystal's lattice held. The vacancy is made by removing Ag⁺, against a uniform background charge, so no polaron goes with it.", "The potential's own values, the neighbours at the saddle and the size corrections come from structures that the learned potential PET-MAD relaxed and DFT didn't. The potential was trained on r²SCAN, and has no notion of charge.", "Each energy has its own size correction, for the strain between the defect and its periodic copies, which the potential finds in a cell of 256 atoms. By a sum over point charges, the charge's interaction with its copies makes the barrier too high by about 0.4 eV divided by the static permittivity, which wasn't calculated.", "Fixed settings of the search for hops, unless a run says otherwise: BFGS relaxes the defect's forms to 0.015 eV/Å or for 150 steps, whichever comes first. A band starts with 5 to 9 images between its ends, and has springs of 1 eV/Å² and the improved tangent. FIRE moves it to 0.3 eV/Å or for 25 steps, and then, with its top image climbing and looser limits for the others, to 0.04 eV/Å or for 80 steps. A band that passes a resting place is split there. A top image that hasn't settled is then moved on its own, by BFGS. A hop is given up if its ends relax to other places, if over 0.12 eV/Å is left on its top image, or if an atom jumps over 2.2 Å between images. In a larger cell BFGS relaxes each form and saddle to 0.01 eV/Å or for 110 steps, with a saddle kept from moving along its band. Any band still running 120 minutes into the search is stopped, and so is any relaxation at 180 minutes.", "Fixed settings of DFT's correction of a hop: it takes up to 10 quasi-Newton steps, which start from the potential's force constants and move no atom over 0.2 Å. They end once the next is predicted to change the energy by under 0.02 eV, or 0.06 after the last that is allowed, and that change is added. A saddle whose first forces reach 0.15 eV/Å (rms) is also tested by a step off it, if any step is left.", "The remaining notes are on the crystal's structure and ground state.", "r²SCAN puts Cu's and Ag's filled d levels too high, so such a compound's gap is typically 0.6 to 1.1 eV too narrow, and can close."], "values": {"barrier_in_all_three_directions_eV": 1.8, "hops_calculated_in_DFT": [{"between": "two Ag sites", "length_Å": 6.93, "direction": "along b", "saddle_above_the_lowest_form_eV": 1.8}, {"between": "two Ag sites", "length_Å": 7.07, "saddle_above_the_lowest_form_eV": 1.88}, {"between": "two Ag sites", "length_Å": 9.59, "direction": "along ⟨011⟩", "saddle_above_the_lowest_form_eV": 1.94}, {"between": "two Ag sites", "length_Å": 9.59, "direction": "along ⟨011⟩", "saddle_above_the_lowest_form_eV": 1.97}], "neighbours_of_the_moving_ion": {"at_the_limiting_saddle": "2 S at 2.39 Å and 2 Cd at 2.73 to 3.03 Å", "nearest_other_atom_there": "Ga at 2.95 Å", "nearest_S_there_had_they_not_moved": "2.01 to 2.25 Å", "nearest_S_when_it_is_on_its_lattice_site": "4 at 2.57 Å"}, "size_correction_in_the_barrier_eV": -0.04, "by_the_learned_potential_alone": {"barrier_in_all_three_directions_eV": 1.75, "energies_along_the_limiting_hop_without_size_correction_eV": [0.0, 0.25, 1.08, 1.63, 1.79, 1.61, 1.35, 1.0, 0.72, 0.29, 0.0], "limiting_hop_bows_by_Å": 1.4}}, "structure": {"cell": {"a": 8.178, "b": 6.926, "c": 6.631}, "sites": [["Ag", "2a", 0, 0.1596, 0], ["Cd", "4b", 0.2472, 0.3239, 0.496], ["Ga", "2a", 0, 0.8228, 0.4998], ["S", "2a", 0, 0.1338, 0.6146], ["S", "2a", 0, 0.8201, 0.1557], ["S", "4b", 0.2324, 0.6749, 0.6125]], "relaxed_in": "r²SCAN", "starting_structure": "a measured one from the Crystallography Open Database"}, "ground_state": {"method": "r²SCAN", "program": "dft", "energy_above_hull_meV_per_atom": 0, "magnetic_order": "none"}, "notes_on_the_results": {"notes": ["For the lowest vacancy, the limiting saddle and 2 of the other saddles, DFT's energy is that of a structure which the potential relaxed and DFT didn't, since DFT's forces on it were already small. The path also needs 1 other kind of hop, with a lower saddle, which this calculation left to the potential.", "On the potential's vacancy and saddle, r²SCAN found forces of 0.03 eV/Å (rms), so small that the energy to be gained by relaxing was only estimated.", "The easiest path, which crosses the crystal in the ac plane, takes 1.20 eV, by a calculation that rests partly on structures which only the potential relaxed.", "In the supercell the potential has 1.22 eV for the saddle that limits its own easiest path, and on the same structures, with no atom moved, a second potential, PET-OMat, has 1.28 eV.", "The search follows a limited number of forms and hops, and can miss a lower path. Of 7 candidate hops, all were followed to a saddle."]}, "run_times": {"this_property": ["The learned potential PET-MAD, relaxations and nudged elastic bands for a vacancy's hops (63 atoms, at least 7 paths, minima and saddles relaxed again with 255 atoms): 19 min on 16 vCPUs (Intel Xeon).", "The learned potential PET-MAD, finite-difference Hessian to precondition DFT's steps, 5 runs (63 atoms): 30 to 36 s each on 4 vCPUs (Intel Xeon), summing to 2.7 min.", "r²SCAN single point, 6 runs (63 atoms, 1 k-point, charged cell): 31 to 35 s each on 4 vCPUs (AMD EPYC), summing to 3.3 min.", "Together these used 5.4 vCPU-hours."]}}